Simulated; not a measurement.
{"formula": "C2H3N", "space_group": "P2_1/c", "property": "spin–orbit splittings at the band edges", "method": {"name": "r²SCAN with spin–orbit coupling", "program": "dft", "known_error": "In our tests on 11 semiconductors with no atom heavier than tellurium, r²SCAN's split-off energies were typically 5% under the measured ones (in Carrier and Wei, arXiv:cond-mat/0403409), while its gaps are usually too narrow, and its spin splittings have had only one test against measurement (Sakano et al., arXiv:1205.3005)."}, "notes": ["The bands, and so the gap, were made self-consistent with spin–orbit coupling, with no atom moved.", "The crystal has an inversion, which with time reversal keeps every level twofold, so no band's spins are split.", "Coordinates of k are in the reciprocal axes of the conventional cell.", "The remaining notes are on the crystal's structure and ground state.", "In a crystal of molecules, the gap in r²SCAN+rVV10 was typically 35 to 45% narrower than by G₀W₀ in our tests."], "caution": "The crystal's structure or ground state is in some doubt; see the notes after the results.", "values": {"r²SCAN_gap_without_the_coupling_eV": 7.06, "r²SCAN_gap_with_the_coupling_eV": 7.06, "valence_top_at": "near k = (0.29, 0, −0.37)", "conduction_bottom_at": "Γ", "valence_spin_splitting_meV": 0, "valence_spin_splitting_coefficient_α_eV_Å": 0, "conduction_spin_splitting_meV": 0, "conduction_spin_splitting_coefficient_α_eV_Å": 0}, "structure": {"cell": {"a": 3.84, "b": 7.934, "c": 7.625, "beta": 97.95}, "sites": [["C", "4e", 0.081, 0.0346, 0.2485], ["C", "4e", 0.29, 0.1464, 0.3695], ["H", "4e", 0.061, 0.053, 0.6768], ["H", "4e", 0.1067, 0.6074, 0.3421], ["H", "4e", 0.2511, 0.5375, 0.6727], ["N", "4e", 0.4571, 0.2354, 0.4675]], "relaxed_in": "r²SCAN+rVV10", "starting_structure": "a measured one from the Crystallography Open Database"}, "ground_state": {"method": "r²SCAN+rVV10", "program": "dft", "energy_above_hull_meV_per_atom": 232, "magnetic_order": "none"}, "notes_on_the_results": {"notes": ["Without the coupling, neither edge is a threefold level that lies clear of the other bands, so no split-off energy is given.", "The remaining notes are on the crystal's structure and ground state.", "Its volume ends 13% smaller and its cell's a ends 6% shorter than in the measured structure from which it began. The calculation leaves out thermal and zero-point expansion.", "Another structure of this formula, in space group P2_12_12_1, made of separate C₄H₆N₂ molecules, lies 90 meV per atom below the crystal."]}, "run_times": {"this_property": ["r²SCAN single point (24 atoms, 40 k-points): 21 s on 4 vCPUs (Intel Xeon).", "r²SCAN single point (24 atoms, 180 k-points): 9 s on 16 vCPUs (Intel Xeon).", "r²SCAN single point with band energies, 2 runs (24 atoms, 40 k-points): 6 s (bands at 101 k-points) and 6 s (bands at 30 k-points) on 16 vCPUs (Intel Xeon).", "r²SCAN+SOC single point with band energies (24 atoms, 40 k-points, with a search for the band edges over many further k-points): 8 s on 16 vCPUs (Intel Xeon).", "Together these used 9.1 vCPU-minutes."]}}